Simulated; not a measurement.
{"material": "rutile TiO₂ with 1 Al for Ti and 1 Ta for Ti in 8 formula units, in the lowest arrangement found, as a (110) film clamped to the lattice of RuO₂", "wanted": "its permittivity, soft modes and gap, as a capacitor's dielectric", "series": ["rutile TiO₂ with 1 Al for Ti and 1 M for Ti in 8 formula units, in the lowest arrangement found, as a (110) film clamped to the lattice of RuO₂: M changes", "rutile TiO₂ with 1 Al for Ti in 8 formula units, made neutral, in the lowest arrangement found, as a (110) film clamped to the lattice of RuO₂: what makes it neutral changes", "rutile TiO₂ with 1 Al for Ti and 1 Ta for Ti in 8 formula units, in the lowest arrangement found, as a (hkl) film clamped to the lattice of RuO₂: the film's plane changes", "rutile TiO₂ with 1 Al for Ti and 1 Ta for Ti in 8 formula units, in the lowest arrangement found, as a (110) film clamped to the lattice of an electrode: the electrode changes"], "method": "Plane-wave PAW DFT in VASP 6.6.1 (a patched build, r10), at 0 K and without spin, in a neutral periodic cell, Ti₆AlTaO₁₆. It has a cutoff of 600 eV, mostly the GW potentials, a correction for Pulay stress, and 16 k-points, moved a quarter of a step off Γ. The learned potential PET-MAD relaxed all 4 distinct arrangements of the added and missing atoms, and the film keeps the stress-free cell's. It then searched for distortions from 33 shaken starts, and PBEsol relaxed its lowest 2 minima and went on from the lowest. As the cell repeats, its added Al and Ta atoms form endless rows of sites under 4.7 Å apart. Each functional relaxed the atoms and the lattice itself, and went on downhill wherever a vibration at Γ was unstable, alone or with a strain, whose stiffness was taken from the learned potential. So only distortions with this cell's period were tried. The film is a bulk cell with no surfaces, which can stretch and shear out of its plane. Its strain is counted from the stress-free cell's lattice in the same functional, with the shear that its dopants' order gives it, and is positive in tension. The electrode gives only its lattice, which is relaxed in that functional without spin. The misfit is between the two crystals' lattices, each averaged to its ideal phase's symmetry. Force constants are by central differences: along all 69 directions in PBEsol, and along the soft and polar ones (14 in r²SCAN+rVV10 and 13 in the LDA) in the others, with PBEsol's between the rest. Optical permittivities and Born charges are by perturbation theory, which VASP doesn't have for meta-GGAs. So each permittivity that is labelled r²SCAN+rVV10 has that functional's structure and forces, but PBEsol's optical part and Born charges on that structure. For fields of 1 MV/cm, the atoms are relaxed at fixed strain under the field's forces on their zero-field Born charges, with the symmetry that the field leaves. Gaps are on a finer mesh through Γ. A hybrid's is for the r²SCAN+rVV10 structure, as PBEsol's gap there plus the hybrid's change from it on a coarse mesh. The dielectric-dependent hybrid is PBE0 with its share of exact exchange set to 1 over PBEsol's mean optical permittivity there.", "definitions": "Permittivities are relative and at fixed strain, for one domain with classical ions at 0 K, and have no part from moving walls, hopping defects or carriers. a, b and c are the conventional axes of the ideal rutile structure, as this cell deforms them. Where it shears them, values along a, b and c are along the three perpendicular directions that lie nearest to them. A mean is a third of the trace. A numerical range is for every force constant being 0.1 eV/Å² stiffer or softer, and a permittivity is given as over a value where a direction that carries a dipole is too flat to resolve. The permittivity between two fields is the change in electric displacement over the change in field, each applied to the relaxed cell. An axis's soft mode is the lowest transverse vibration that gives at least a tenth of the ions' permittivity along it, or else the one that gives most. Where several give about a tenth, a slight change in the forces can change which that is. Even with no strain, a film's plane can split equal vibrations, and so their share. A negative frequency is an imaginary one. A polar distortion is one that allows a polarisation which the ions on their ideal sites wouldn't, and may be only a dopant's off-centring. Shifts are from the nearest ideal sites, less the anions' mean shift. Their polarisation has no part from the electrons, and includes that of the atoms that move around a dopant or vacancy, which isn't ferroelectricity. Space groups hold within 0.012 Å, and coordinations are Hoppe's effective ones. A cell's framework is the bonds of the cations on Ti's sites, up to 1.3 times each one's mean length. The cell counts as its phase while it keeps most of the ideal framework's bonds, gains few others, and keeps roughly its shape, so it may be tilted, distorted, or rebuilt around a dopant.", "known_errors": ["Against measurements, where the first method is judged by marks that were set beforehand. In these checks alone, a cell with any polar distortion counts as having a 1/ε of 0, since none of the measured crystals is ferroelectric.", "1/ε of rutile, anatase, SnO₂ and GeO₂ at room temperature, in r²SCAN+rVV10, PBEsol and the LDA: 7 values are off by a mean 27%, 31% and 21%, or with signs −23%, −31% and −19% (mark 20%). That misses.", "1/ε of rutile, titanates and BaZrO₃ under 50 K, in r²SCAN+rVV10, PBEsol and the LDA: 6 values are off by a mean 32%, 49% and 31%, or with signs −27%, −49% and −2.7% (mark 20%). That misses.", "1/ε between undoped oxides or their axes, in r²SCAN+rVV10, PBEsol and the LDA: 20 changes are off by 23%, 24% and 26% of their mean size (mark 50%); the sign is right in 20, 20 and 20 of 20 (mark 80%). That passes. Scored again afterwards, with each polar cell's own permittivity: 20 changes are off by 24%, 26% and 26% of their mean size; the sign is right in 20, 19 and 20 of 20.", "1/ε with doping or alloying, in rutile, perovskites and MgO, where Al in rutile has only a sign, in r²SCAN+rVV10, PBEsol and the LDA: 7 changes are off by 132%, 122% and 136% of their mean size (mark 50%); the sign is right in 8, 5 and 7 of 10 (mark 80%). That misses. Scored again afterwards, with each polar cell's own permittivity: 7 changes are off by 62%, 72% and 63% of their mean size; the sign is right in 8, 6 and 7 of 10.", "Anatase's soft mode under strain, with no measurement on strained rutile, in r²SCAN+rVV10, PBEsol and the LDA: 3 changes are off by 113%, 121% and 62% of their mean size (mark 50%); the sign is right in 3, 3 and 3 of 3 (mark 100%). That misses.", "SrTiO₃'s permittivity between ±1 MV/cm at room temperature, from a fit that is probably extrapolated, and which of two directions in rutile a field lowers more, in r²SCAN+rVV10, PBEsol and the LDA: 1 value is off by 39%, 54% and 17%, or with signs 39%, 54% and 17% (mark 30%); the sign is right in 1, 1 and 1 of 1 (mark 100%). That misses.", "Undoped oxides' soft modes at room temperature, in r²SCAN+rVV10, PBEsol and the LDA: 11 values are off by a mean 17%, 27% and 15%, or with signs −14%, −27% and −9% (mark 15%). That misses.", "Lattice constants from rutile to RuO₂, IrO₂ and SnO₂, in r²SCAN+rVV10, PBEsol and the LDA: 6 changes are off by 10%, 17% and 16% of their mean size (mark 20%); the sign is right in 6, 6 and 6 of 6 (mark 100%). That passes.", "Undoped oxides' lattice constants at room temperature, in r²SCAN+rVV10, PBEsol and the LDA: 12 values are off by a mean 0.2%, 0.3% and 1.2%, or with signs −0.2%, −0.3% and −1.2% (mark 0.5%). That passes.", "Undoped oxides' optical permittivity, which for the first method is PBEsol's on its structure, in r²SCAN+rVV10, PBEsol and the LDA: 7 values are off by a mean 15%, 16% and 15%, or with signs 15%, 16% and 15% (mark 10%). That misses.", "Undoped oxides' gaps, mostly optical ones, in HSE06, the dielectric-dependent hybrid, r²SCAN+rVV10, PBEsol and the LDA: 18 values are off by a mean 8%, 6%, 29%, 42% and 40%, or with signs −2.6%, 3.0%, −29%, −42% and −40% (mark 10%); 11 changes are off by 38%, 20%, 38%, 48% and 43% of their mean size (mark 50%); the sign is right in 10, 11, 10, 9 and 10 of 11 (mark 80%). That passes.", "Undoped rutile TiO₂ is much too soft here. Its permittivity in r²SCAN+rVV10 is about 270 along a and 440 along c, against a measured 90 and 167 at room temperature, and 115 and 251 at 4 K (Samara and Peercy). So it probably turns polar too readily with strain or dopants. In PBEsol even the stress-free crystal distorts, by its vibration at (½, ½, ¼), which the real one doesn't.", "A ferroelectric cell's permittivity is that of one frozen domain. So a dopant or strain that makes it more polar can lower it here, and yet raise it at room temperature, by bringing the Curie point nearer. No such permittivity has a check against measurements.", "A finer k-mesh moved a soft mode's force constant by up to 0.1 eV/Å² in rutile, anatase and SrTiO₃, which is about 3% of a permittivity of 100, and 30% of one of 1,000. Equivalent axes can differ by as much. Four cases were repeated whole on finer meshes, which moved their gaps by under 1%.", "In the first 63 repeats in Quantum ESPRESSO, with other potentials, PBEsol's 1/ε differed by a median 3%. Soft crystals differed more: KTaO₃'s permittivity was about 330 here and 2,500 there, and BaO's 109 and 75.", "A doped cell is one arrangement, and not an average over them. So the arrangement, and the cell's shape, can decide the sign of a change, and of a trend with the share.", "The learned potential slightly favours polar forms. Of the first 135 cells that were searched again from another seed, two ended lower, by 1 and 4 meV per formula unit. "], "doubts": ["Some of these results are doubtful; see the notes after them."], "static_permittivity_normal_to_the_film": {"r²SCAN+rVV10": 95.8, "PBEsol": 87.5, "LDA": 112}, "static_permittivity_along_a_b_c": {"r²SCAN+rVV10": [93.2, 93.2, 149], "PBEsol": [91.1, 91.1, 162], "LDA": [102, 102, 153]}, "mean_static_permittivity": {"r²SCAN+rVV10": 112, "PBEsol": 115, "LDA": 119}, "principal_static_permittivities": {"r²SCAN+rVV10": [90.6, 93.1, 152], "PBEsol": [84.1, 94.8, 165], "LDA": [91.2, 109, 156]}, "optical_permittivity_along_a_b_c": {"PBEsol on the r²SCAN+rVV10 structure": [6.57, 6.57, 7.35], "PBEsol": [6.46, 6.46, 7.29], "LDA": [6.64, 6.64, 7.42]}, "normal to the film": {"static_permittivity's_numerical_range": {"r²SCAN+rVV10": [92.0, 100], "PBEsol": [84.1, 91.5], "LDA": [106, 119]}, "permittivity_between_fields_of_±1_MV_per_cm": {"r²SCAN+rVV10": 186, "PBEsol": 191, "LDA": 188}, "polarisation_gained_in_each_field_uC_per_cm2": {"r²SCAN+rVV10": [8.3, 24.54], "PBEsol": [7.4, 26.29], "LDA": [9.75, 23.31]}, "energy_stored_in_each_field_J_per_cm3": {"r²SCAN+rVV10": [4.22, 11.2], "PBEsol": [3.68, 13.03], "LDA": [5.06, 9.91]}}, "soft_mode_along_a_b_c_per_cm": {"r²SCAN+rVV10": [96, 96, 108], "PBEsol": [91, 91, 81], "LDA": [94, 94, 106]}, "its_share_of_the_ions'_permittivity": {"r²SCAN+rVV10": [0.21, 0.21, 0.18], "PBEsol": [0.19, 0.19, 0.14], "LDA": [0.16, 0.16, 0.13]}, "the_cell's_lowest_and_highest_optical_vibration_per_cm": {"PBEsol": [58, 846]}, "gap_eV": {"r²SCAN+rVV10": 2.44, "PBEsol": 2.08, "LDA": 2.04, "HSE06": 3.64, "dielectric-dependent hybrid": 3.41}, "dielectric-dependent_hybrid's_share_of_exact_exchange": 0.146, "space_group": {"r²SCAN+rVV10": "Cm, with a polar distortion", "PBEsol": "Cm, with a polar distortion", "LDA": "Cm, with a polar distortion"}, "a_b_c_A": {"r²SCAN+rVV10": [4.499, 4.499, 3.106], "PBEsol": [4.506, 4.506, 3.094], "LDA": [4.465, 4.465, 3.077]}, "angles_deg": {"r²SCAN+rVV10": [90.1, 90.1, 89.5], "PBEsol": [90.1, 90.1, 89.2], "LDA": [90.1, 90.1, 89.4]}, "volume_per_formula_unit_A3": {"r²SCAN+rVV10": 31.43, "PBEsol": 31.4, "LDA": 30.68}, "mean_polar_shift_of_Ti_along_a_b_c_A": {"r²SCAN+rVV10": [0.044, 0.044, -0.068], "PBEsol": [0.05, 0.05, -0.074], "LDA": [0.042, 0.042, -0.066]}, "polarisation_of_the_ions'_shifts_by_formal_charges_uC_per_cm2": {"r²SCAN+rVV10": 14.3, "PBEsol": 15.9, "LDA": 14.2}, "as_a_film": {"normal_along_a_b_c": [0.71, 0.71, 0.0], "electrode's_a_c_A": {"r²SCAN+rVV10": [4.466, 3.106], "PBEsol": [4.466, 3.094], "LDA": [4.43, 3.077]}, "strain_of_a_c_that_sets_the_plane_percent": {"r²SCAN+rVV10": [-2.5, 5.04], "PBEsol": [-2.75, 4.9], "LDA": [-2.65, 5.07]}, "mean_stress_in_the_plane_GPa": {"r²SCAN+rVV10": 6.3, "PBEsol": 4.8, "LDA": 6.0}, "energy_over_the_stress-free_cell_meV_per_formula_unit": {"r²SCAN+rVV10": 86.4, "PBEsol": 77.8, "LDA": 86.2}}, "what_explains_them_in_r²SCAN+rVV10": {"by_element": {"Ti": {"mean_bond_A": 1.952, "shortest_bond_A": 1.821, "coordination": 5.6, "largest_shift_A": 0.22, "mean_PBEsol_born_charge_along_a_b_c_e": [5.95, 5.95, 6.66]}, "Al": {"mean_bond_A": 1.931, "shortest_bond_A": 1.901, "coordination": 6.0, "largest_shift_A": 0.04, "mean_PBEsol_born_charge_along_a_b_c_e": [3.69, 3.69, 4.21]}, "Ta": {"mean_bond_A": 1.983, "shortest_bond_A": 1.915, "coordination": 5.9, "largest_shift_A": 0.07, "mean_PBEsol_born_charge_along_a_b_c_e": [7.18, 7.18, 8.37]}, "O": {"largest_shift_A": 0.07, "mean_PBEsol_born_charge_along_a_b_c_e": [-2.91, -2.91, -3.28]}}, "framework's_bonds": {"ideal": 48, "lost": 0, "new": 0}, "valence_edge": {"over_the_mean_potential_at_the_oxygen_cores_eV": 122.74, "elements'_shares": {"O": 1.0}}, "conduction_edge": {"over_the_mean_potential_at_the_oxygen_cores_eV": 125.18, "elements'_shares": {"Ti": 0.9, "O": 0.05}}}, "changes": {"from": "rutile TiO₂ with 1 Al for Ti and 1 Ta for Ti in 8 formula units, in the lowest arrangement found, as a (110) film at 0% biaxial strain", "1000 over the static permittivity normal to the film": {"r²SCAN+rVV10": 3.4, "PBEsol": 4.4, "LDA": 1.9, "methods_agree_on_the_sign": "yes"}, "1000 over the mean static permittivity": {"r²SCAN+rVV10": -0.5, "PBEsol": 0.3, "LDA": -1.1, "methods_agree_on_the_sign": "too close to tell"}, "the permittivity between fields of ±1 MV/cm normal to the film": {"r²SCAN+rVV10": -17.0, "PBEsol": 32.0, "LDA": 1.0, "methods_agree_on_the_sign": "no"}, "the gap, in eV": {"r²SCAN+rVV10": 0.09, "PBEsol": 0.09, "LDA": 0.1, "HSE06": 0.08, "dielectric-dependent hybrid": 0.08, "methods_agree_on_the_sign": "yes"}}, "wholly_in_r²SCAN+rVV10": {"method": "The same structure and force constants, with r²SCAN+rVV10's own optical permittivity and Born charges, from finite fields on a k-mesh of their own. In tests in PBEsol, such meshes made the optical permittivity 2 to 3% too low.", "static_permittivity_along_a_b_c": [88.8, 88.8, 143], "optical_permittivity_along_a_b_c": [5.72, 5.72, 6.49]}, "r²SCAN+rVV10_structure": {"cell_A": [[4.52, 4.52, -0.01], [4.478, -4.478, 0.0], [-4.498, -0.02, -6.207]], "fractional_positions": {"Ti": "0.3552 0.8774 0.7548; 0.9095 0.3855 0.7710; 0.2670 0.2488 0.4976; 0.6462 0.1292 0.2583; 0.0049 0.0120 0.0241; 0.5120 0.4953 0.9905", "Al": "0.1232 0.6265 0.2530", "Ta": "0.7393 0.7512 0.5025", "O": "0.3760 0.1795 0.7477; 0.3760 0.5682 0.7477; 0.0522 0.7477 0.4955; 0.4320 0.7430 0.4860; 0.1198 0.3224 0.2481; 0.1198 0.9257 0.2481; 0.1976 0.5030 0.0060; 0.8679 0.0717 0.7464; 0.8679 0.6747 0.7464; 0.5477 0.2447 0.4894; 0.9441 0.2508 0.5015; 0.6237 0.4260 0.2456; 0.2942 0.9954 0.9909; 0.6898 0.9982 0.9963; 0.6237 0.8196 0.2456; 0.8103 0.5037 0.0073"}}, "notes_on_the_results": {"doubts": ["The dopants have one of several orientations to the film, the same at every strain. In the stress-free cell, PBEsol's permittivity is 145 normal to this plane, and 105 to 145 over the planes that are equivalent without dopants or distortions.", "In r²SCAN+rVV10 and the LDA a field of 1 MV/cm seems to switch the cell to another polarisation or form, which may even lie slightly lower, so the permittivity between the fields includes that jump, and may not be reversible.", "In PBEsol a field of 1 MV/cm polarises it over 50% more than its static permittivity would, so it's probably driven into or near another form, and may not come back.", "In r²SCAN+rVV10, PBEsol and the LDA the cell is polar, so its permittivity may be a frozen ferroelectric's, and far from that at room temperature."]}, "run_times": ["a search with the learned potential PET-MAD, 3 runs (12 to 24 atoms): 31 to 127 s each on 16 vCPUs (AMD EPYC).", "PBEsol relaxation in VASP, 8 runs (12 to 24 atoms): 180 to 356 s each on 16 vCPUs (AMD EPYC, Intel Xeon).", "PBEsol forces on displaced atoms in VASP, 16 runs (24 atoms): 653 to 1,168 s each on 16 vCPUs (AMD EPYC, Intel Xeon).", "r²SCAN+rVV10 relaxation in VASP, 3 runs (12 to 24 atoms): 976 to 1,497 s each on 16 vCPUs (AMD EPYC, Intel Xeon).", "PBEsol permittivity and Born charges by perturbation theory in VASP, 3 runs (24 atoms): 882 to 1,564 s each on 16 vCPUs (AMD EPYC, Intel Xeon).", "r²SCAN+rVV10 forces on displaced atoms in VASP, 11 runs (24 atoms): 450 to 1,472 s each on 16 vCPUs (AMD EPYC, Intel Xeon).", "r²SCAN+rVV10 relaxation under constant forces in VASP, 6 runs (24 atoms): 649 to 1,846 s each on 16 vCPUs (AMD EPYC, Intel Xeon).", "r²SCAN+rVV10 levels on a fine mesh in VASP (24 atoms): 705 s on 16 vCPUs (AMD EPYC).", "PBEsol relaxation under constant forces in VASP, 2 runs (24 atoms): 219 to 910 s each on 16 vCPUs (AMD EPYC, Intel Xeon).", "PBEsol levels on a fine mesh in VASP, 3 runs (24 atoms): 244 to 352 s each on 16 vCPUs (AMD EPYC).", "LDA relaxation in VASP, 3 runs (12 to 24 atoms): 407 to 507 s each on 16 vCPUs (AMD EPYC).", "LDA forces on displaced atoms in VASP, 6 runs (24 atoms): 183 to 809 s each on 16 vCPUs (AMD EPYC, Intel Xeon).", "LDA permittivity and Born charges by perturbation theory in VASP (24 atoms): 1,221 s on 16 vCPUs (Intel Xeon).", "LDA relaxation under constant forces in VASP, 2 runs (24 atoms): 404 to 1,207 s each on 16 vCPUs (AMD EPYC, Intel Xeon).", "LDA levels on a fine mesh in VASP (24 atoms): 445 s on 16 vCPUs (AMD EPYC).", "HSE06 single point in VASP, 2 runs (24 atoms): 856 to 1,256 s each on 32 vCPUs (AMD EPYC).", "dielectric-dependent hybrid single point in VASP (24 atoms): 663 s on 32 vCPUs (AMD EPYC).", "r²SCAN+rVV10 permittivity and Born charges in finite fields in VASP (24 atoms): 1,343 s on 32 vCPUs (AMD EPYC)."]}